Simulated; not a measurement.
{"formula": "K2Zn3O4", "space_group": "C2/c", "property": "electronic permittivity and Born charges", "method": {"name": "HSE06 perturbation theory, with the ions held, on the structure from r²SCAN", "program": "dft", "known_error": "In our tests of HSE06 on 19 crystals without moments, the electronic permittivity was typically 2% from the measured one, and at worst 35% too low."}, "notes": ["The indices and the reflectance, at normal incidence, hold well below the gap and above the vibrations, and the polarisability is by Clausius and Mossotti's relation. A single permittivity is a mean over directions, and the single index and the reflectance follow from the mean electronic permittivity. The principal indices are listed lowest first, and the birefringence is their spread.", "Tensors have x along a and y in the plane of a and b, and a Born tensor is that of the atom at its site's listed position, with a row for each direction of the field. An element's sites are numbered in the structure's order.", "The structure's stability wasn't tested in HSE06.", "The remaining notes are on the crystal's structure and ground state.", "The gap of an oxide of Zn, Cd, In or tetravalent Sn in r²SCAN is often half the real one."], "caution": "Some of these results are doubtful; see the notes after them.", "values": {"electronic_permittivity": 3.23, "refractive_index": 1.8, "principal_refractive_indices": [1.774, 1.801, 1.817], "birefringence": 0.042, "reflectance_below_the_gap": 0.081, "electronic_polarisability_Å3_per_formula_unit": 13.3, "electronic_permittivity_tensor": [[3.24, 0, -0.01], [0, 3.15, 0], [-0.01, 0, 3.3]], "born_charges_e": [{"site": "K", "mean": 1.2, "tensor": [[1.21, -0.09, 0.05], [-0.1, 1.26, -0.05], [0.04, -0.02, 1.13]]}, {"site": "Zn1", "mean": 1.87, "tensor": [[1.76, 0, -0.09], [0, 1.43, 0], [-0.12, 0, 2.41]]}, {"site": "Zn2", "mean": 1.96, "tensor": [[2.04, -0.12, 0.02], [-0.23, 1.96, 0.11], [0.01, 0.28, 1.87]]}, {"site": "O1", "mean": -2.01, "tensor": [[-2.35, 0.33, -0.06], [0.23, -1.65, 0.08], [-0.06, 0.02, -2.03]]}, {"site": "O2", "mean": -2.08, "tensor": [[-1.78, 0.27, 0.04], [0.36, -2.28, 0.47], [0.06, 0.39, -2.18]]}]}, "structure": {"cell": {"a": 14.745, "b": 6.359, "c": 5.707, "beta": 102.75}, "sites": [["K", "8f", 0.1185, 0.1218, 0.4875], ["Zn", "4e", 0, 0.5188, 0.25], ["Zn", "8f", 0.1914, 0.3829, 0.0853], ["O", "8f", 0.0584, 0.3221, 0.0436], ["O", "8f", 0.2363, 0.376, 0.7833]], "relaxed_in": "r²SCAN", "starting_structure": "a calculated one from the Materials Project"}, "ground_state": {"method": "r²SCAN", "program": "dft", "energy_above_hull_meV_per_atom": 0, "magnetic_order": "none"}, "notes_on_the_results": {"notes": ["Those differ slightly, which adds to the error of any difference between the runs, and can by itself fail a check.", "The field's k-mesh was a little too coarse. So HSE06's response is corrected by two thirds of the change that r²SCAN shows from that mesh to a converged one, since HSE06's electronic permittivity changed by about that share in our tests. Uncorrected, the mean electronic permittivity is 3.21."]}, "run_times": {"this_property": ["HSE06 single point (18 atoms, 24 k-points): 16 s on 16 vCPUs (AMD EPYC).", "HSE06 DFPT permittivity and Born charges with their ground state (18 atoms, 24 k-points): 19 min on 16 vCPUs (AMD EPYC).", "r²SCAN DFPT permittivity and Born charges with their ground state (18 atoms, 24 k-points): 77 s on 16 vCPUs (AMD EPYC).", "r²SCAN DFPT permittivity and Born charges with their ground state (18 atoms, 60 k-points, further k-points of its own for the field's response): 50 s on 16 vCPUs (AMD EPYC).", "Together these used 5.6 vCPU-hours."]}}